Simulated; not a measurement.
{"material": "Bi(0001) on ZrO₂(001) (tetragonal zirconia structure)", "family": "metal films on oxides and halides", "design": {"metal": "Bi(0001)", "substrate": "t-ZrO2(001)"}, "interface": "Bi(0001) on ZrO₂(001) (tetragonal zirconia structure)", "metal_structure": "α-arsenic", "model": "A clean film on a clean face, at 0 K. It is strained to a common cell with at least six of its atoms to a layer, and never to a smaller one or a multiple of that, even where the two lattices match, so it usually meets the face at many different sites. The work of adhesion is the work to part them, or twice the metal's surface energy if that is less. The contact angle follows from it by the Young–Dupré equation.", "method": "r²SCAN+rVV10 with PAW at 450 eV, in the DFT code. The learned potential PET-MAD searched for the face's reconstruction and the film's placing, and DFT relaxed the lowest that it found, with the ceramic's lower half held and the film's outer layers rigid. There is no dipole correction. Each material's crystal and surface energy, and an insulator's band edges, were calculated once beforehand, and aren't among this design's timed runs.", "check_against_measurements": {"summary": "The work of adhesion was compared with published wetting, mostly read at second hand (Harding 1970, Ogino 1973, Li 1992, Gladkikh 2015, and others). Nearly all is of liquid drops, whose works were divided by 0.78, the median ratio of the liquids' measured tensions to the calculated surface energies. On 46 pairs, changes were 0.73 J/m² off, against 0.84 for predicting none, but changes of substrate alone were no better than predicting none, and Fe, Co and Ni on silica came out about 1 J/m² too low. So the least change is supported only for a change of metal. A single contact angle, fitted to all pairs, does better, at 0.60. Pairs that reacted in the laboratory were left out, though some are allowed here, such as Ti on MgO. The angle was not scored, and the height and the barrier are unchecked. Three pairs that were found later, on Y₂O₃ and BaTiO₃, were missed by 0.4 to 0.6 J/m², and leave those figures nearly as they are. Only 16 of the listed crystals were compared, so the rest are unchecked, as are films of Sb, Bi and compounds.", "properties": {"work of adhesion": {"bar": "missed, with an error in a change of 0.73 J/m² where at most 0.45 was allowed, and 73% of signs right where 80% were needed", "least_change_taken_as_resolved": "0.8 J/m²"}}, "failed": {"a work of adhesion's change between two substrates": "an error in a change of 0.68 J/m², against a bar of 0.45 and 0.60 for predicting no change"}}, "known_limit": "The work to part is the strained film's, while the metal's surface energy is the unstrained one. The contact angle, the cap on the work of adhesion and any interface energy therefore mix the two, and may be biased where the strain changes the film's area by over 5%, as it does in this cell. The size of that bias wasn't calculated.", "warnings": ["To fit the cell, the film is strained by over 7% in one direction, far more than a thick film would hold. The work to part is that strained film's, while the metal's surface energy, which sets the contact angle and caps the work of adhesion, is the unstrained one.", "There is no spin–orbit coupling, which weakens the bonds of metallic bismuth, and lowers the conduction edge of a compound of lead or bismuth."], "work_of_adhesion_J_per_m2": 0.38, "work_to_part_J_per_m2": 0.38, "work_to_part_before_sides_relax_J_per_m2": 0.38, "work_to_part_by_PET_MAD_J_per_m2": 0.22, "given_back_as_sides_relax_J_per_m2": {"film": 0.01, "ceramic": 0.0}, "contact_angle_degrees": 78, "metal_surface_energy_J_per_m2": 0.31, "ceramic_surface_energy_mean_of_both_faces_J_per_m2": 1.67, "first_layer_above_highest_ceramic_atom_angstrom": 2.57, "first_layer_to_nearest_ceramic_atom": {"Bi–O": {"least_angstrom": 3.2, "mean_angstrom": 3.31, "film_atoms": 7, "film_atoms_near_the_least": 7, "near_means_within_angstrom": 0.35}, "Bi–Zr": {"least_angstrom": 3.57, "mean_angstrom": 3.67, "film_atoms": 7, "film_atoms_near_the_least": 7, "near_means_within_angstrom": 0.35}}, "in_the_top_angstrom_of_a_cell_of_the_bare_face": "1 O and 1 Zr", "area_angstrom2": 116.2, "film_principal_strains": [0.032, -0.091], "angle_as_laid_between_film_shortest_in_plane_bond_and_face_shortest_repeat_degrees": 0.0, "k_mesh": [3, 2, 1], "electron_barrier_with_HSE06_edges_eV": 1.31, "ceramic_HSE06_gap_on_its_mesh_eV": 5.71, "barrier_range_over_the_middle_atoms_eV": 0.27, "barrier_definition": "The bulk's HSE06 conduction edge, lined up on the electrostatic potential at the slab's middle atoms, less the slab's r²SCAN+rVV10 Fermi level. The range is the span of those atoms' line-ups. That span is between single sites of a thin, relaxed slab, and isn't the mean's error. In 173 test designs the innermost atoms alone moved the mean by at most about 0.25 eV.", "bulk_HSE06_and_r2SCAN_edges_seconds_on_16_CPUs": 43, "crystals": ["Bi is indexed in R-3m, with a = 4.521 Å, c = 12.034 Å, as DFT relaxed it. It started from the Crystallography Open Database's entry 9009658, which PET-MAD relaxed first."], "structure_relaxed_by_PET_MAD": {"cell_angstrom": [[3.593, 7.187, 0.0], [-14.374, 3.593, 0.0], [0.0, 0.0, 33.761]], "elements": ["O", "O", "O", "O", "O", "O", "O", "O", "O", "Zr", "Zr", "Zr", "Zr", "Zr", "Zr", "Zr", "Zr", "Zr", "O", "O", "O", "O", "O", "O", "O", "O", "O", "O", "O", "O", "O", "O", "O", "O", "O", "O", "Zr", "Zr", "Zr", "Zr", "Zr", "Zr", "Zr", "Zr", "Zr", "O", "O", "O", "O", "O", "O", "O", "O", "O", "O", "O", "O", "O", "O", "O", "O", "O", "O", "Zr", "Zr", "Zr", "Zr", "Zr", "Zr", "Zr", "Zr", "Zr", "O", "O", "O", "O", "O", "O", "O", "O", "O", "O", "O", "O", "O", "O", "O", "O", "O", "O", "Zr", "Zr", "Zr", "Zr", "Zr", "Zr", "Zr", "Zr", "Zr", "O", "O", "O", "O", "O", "O", "O", "O", "O", "Bi", "Bi", "Bi", "Bi", "Bi", "Bi", "Bi", "Bi", "Bi", "Bi", "Bi", "Bi", "Bi", "Bi", "Bi", "Bi", "Bi", "Bi", "Bi", "Bi", "Bi", "Bi", "Bi", "Bi", "Bi", "Bi", "Bi", "Bi", "Bi", "Bi", "Bi", "Bi", "Bi", "Bi", "Bi", "Bi", "Bi", "Bi", "Bi", "Bi", "Bi", "Bi"], "positions_angstrom": [[-9.019, 3.592, 5.5], [-9.019, 7.185, 5.5], [-5.426, 3.592, 5.5], [-5.426, 7.185, 5.5], [-1.832, 3.592, 5.5], [-1.832, 7.185, 5.5], [-12.613, 3.592, 5.5], [1.761, 3.592, 5.5], [1.761, 7.185, 5.5], [-10.818, 3.592, 6.444], [-10.818, 7.185, 6.444], [-7.224, 3.592, 6.444], [-7.224, 7.185, 6.444], [-3.631, 3.592, 6.444], [-3.631, 7.185, 6.444], [3.556, 7.185, 6.444], [-0.037, 3.592, 6.444], [-0.037, 7.185, 6.444], [-10.811, 5.389, 7.387], [-10.811, 8.982, 7.387], [-7.218, 5.389, 7.387], [-7.218, 8.982, 7.387], [-3.624, 5.389, 7.387], [-3.624, 8.982, 7.387], [-0.031, 1.795, 7.387], [-0.031, 5.389, 7.387], [-3.624, 1.795, 7.387], [-9.006, 3.592, 8.101], [-9.006, 7.186, 8.101], [-5.412, 3.592, 8.101], [-5.412, 7.186, 8.101], [-1.818, 3.592, 8.101], [-1.818, 7.186, 8.101], [-12.599, 3.592, 8.101], [1.775, 3.592, 8.101], [1.775, 7.186, 8.101], [-8.983, 5.389, 9.085], [-8.983, 8.983, 9.085], [-5.389, 5.389, 9.085], [-5.389, 8.983, 9.085], [-1.796, 5.389, 9.085], [-5.389, 1.796, 9.085], [-12.576, 5.389, 9.085], [1.798, 5.389, 9.085], [-1.796, 1.796, 9.085], [-10.78, 5.39, 10.118], [-10.78, 8.984, 10.118], [-7.187, 5.39, 10.118], [-7.187, 8.984, 10.118], [-3.594, 5.39, 10.118], [-7.187, 1.797, 10.118], [0.0, 1.797, 10.118], [0.0, 5.39, 10.118], [-3.594, 1.797, 10.118], [-8.988, 3.594, 10.764], [-8.989, 7.186, 10.762], [-5.396, 3.591, 10.768], [-5.396, 7.187, 10.768], [-1.801, 3.593, 10.762], [-1.802, 7.185, 10.763], [-12.582, 3.591, 10.765], [1.791, 3.592, 10.769], [1.792, 7.188, 10.766], [-10.777, 3.589, 11.732], [-10.776, 7.182, 11.732], [-7.184, 3.588, 11.734], [-7.184, 7.18, 11.733], [-3.589, 3.589, 11.731], [-3.59, 7.18, 11.732], [-10.777, 10.774, 11.732], [0.002, 3.587, 11.734], [0.003, 7.18, 11.732], [-10.884, 5.386, 12.73], [-10.896, 8.978, 12.729], [-7.278, 5.384, 12.728], [-7.283, 8.978, 12.731], [-3.705, 5.384, 12.728], [-3.699, 8.977, 12.731], [-0.092, 1.789, 12.73], [-0.097, 5.384, 12.728], [-3.694, 1.792, 12.732], [-9.102, 3.592, 13.475], [-9.1, 7.182, 13.467], [-5.509, 3.585, 13.492], [-5.51, 7.181, 13.495], [-1.914, 3.589, 13.466], [-1.913, 7.178, 13.47], [-12.692, 3.583, 13.479], [1.676, 3.587, 13.497], [1.675, 7.183, 13.485], [-9.075, 5.389, 14.382], [-9.049, 8.975, 14.386], [-5.471, 5.384, 14.397], [-5.464, 8.984, 14.387], [-1.872, 5.383, 14.381], [-5.467, 1.784, 14.388], [-12.666, 5.38, 14.392], [1.728, 5.389, 14.394], [-1.887, 1.796, 14.383], [-10.866, 5.396, 15.37], [-10.846, 8.989, 15.366], [-7.289, 5.39, 15.364], [-7.268, 8.986, 15.374], [-3.665, 5.396, 15.365], [-3.673, 8.984, 15.367], [-0.1, 1.795, 15.366], [-0.089, 5.389, 15.365], [-3.679, 1.798, 15.375], [-12.696, 9.348, 18.135], [-9.094, 11.889, 18.117], [-16.286, 11.397, 18.111], [-12.7, 13.975, 18.089], [-19.88, 13.463, 18.115], [-16.281, 16.006, 18.145], [-23.477, 10.884, 18.086], [-13.815, 11.636, 19.769], [-10.233, 14.166, 19.757], [-17.414, 13.652, 19.787], [-17.386, 9.047, 19.782], [-20.994, 15.735, 19.772], [-21.014, 11.111, 19.759], [-10.211, 9.543, 19.778], [-11.005, 12.075, 22.637], [-11.005, 7.454, 22.637], [-14.599, 14.128, 22.637], [-14.599, 9.508, 22.637], [-18.192, 16.181, 22.637], [-18.192, 11.561, 22.637], [-21.786, 13.615, 22.637], [-12.203, 9.679, 24.25], [-8.61, 12.246, 24.25], [-15.796, 11.732, 24.25], [-12.203, 14.299, 24.25], [-19.39, 13.786, 24.25], [-15.796, 16.352, 24.25], [-22.984, 11.219, 24.25], [-13.401, 11.904, 26.648], [-9.807, 14.47, 26.648], [-16.994, 13.957, 26.648], [-16.994, 9.337, 26.648], [-20.588, 16.01, 26.648], [-20.588, 11.39, 26.648], [-9.807, 9.85, 26.648], [-11.005, 12.075, 28.261], [-11.005, 7.454, 28.261], [-14.599, 14.128, 28.261], [-14.599, 9.508, 28.261], [-18.192, 16.181, 28.261], [-18.192, 11.561, 28.261], [-21.786, 13.615, 28.261]]}, "structure_relaxed_by_DFT": {"cell_angstrom": [[3.593, 7.187, 0.0], [-14.374, 3.593, 0.0], [0.0, 0.0, 33.761]], "elements": ["O", "O", "O", "O", "O", "O", "O", "O", "O", "Zr", "Zr", "Zr", "Zr", "Zr", "Zr", "Zr", "Zr", "Zr", "O", "O", "O", "O", "O", "O", "O", "O", "O", "O", "O", "O", "O", "O", "O", "O", "O", "O", "Zr", "Zr", "Zr", "Zr", "Zr", "Zr", "Zr", "Zr", "Zr", "O", "O", "O", "O", "O", "O", "O", "O", "O", "O", "O", "O", "O", "O", "O", "O", "O", "O", "Zr", "Zr", "Zr", "Zr", "Zr", "Zr", "Zr", "Zr", "Zr", "O", "O", "O", "O", "O", "O", "O", "O", "O", "O", "O", "O", "O", "O", "O", "O", "O", "O", "Zr", "Zr", "Zr", "Zr", "Zr", "Zr", "Zr", "Zr", "Zr", "O", "O", "O", "O", "O", "O", "O", "O", "O", "Bi", "Bi", "Bi", "Bi", "Bi", "Bi", "Bi", "Bi", "Bi", "Bi", "Bi", "Bi", "Bi", "Bi", "Bi", "Bi", "Bi", "Bi", "Bi", "Bi", "Bi", "Bi", "Bi", "Bi", "Bi", "Bi", "Bi", "Bi", "Bi", "Bi", "Bi", "Bi", "Bi", "Bi", "Bi", "Bi", "Bi", "Bi", "Bi", "Bi", "Bi", "Bi"], "positions_angstrom": [[-9.019, 3.592, 5.5], [-9.019, 7.185, 5.5], [-5.426, 3.592, 5.5], [-5.426, 7.185, 5.5], [-1.832, 3.592, 5.5], [-1.832, 7.185, 5.5], [-12.613, 3.592, 5.5], [1.761, 3.592, 5.5], [1.761, 7.185, 5.5], [-10.818, 3.592, 6.444], [-10.818, 7.185, 6.444], [-7.224, 3.592, 6.444], [-7.224, 7.185, 6.444], [-3.631, 3.592, 6.444], [-3.631, 7.185, 6.444], [3.556, 7.185, 6.444], [-0.037, 3.592, 6.444], [-0.037, 7.185, 6.444], [-10.811, 5.389, 7.387], [-10.811, 8.982, 7.387], [-7.218, 5.389, 7.387], [-7.218, 8.982, 7.387], [-3.624, 5.389, 7.387], [-3.624, 8.982, 7.387], [-0.031, 1.795, 7.387], [-0.031, 5.389, 7.387], [-3.624, 1.795, 7.387], [-9.006, 3.592, 8.101], [-9.006, 7.186, 8.101], [-5.412, 3.592, 8.101], [-5.412, 7.186, 8.101], [-1.818, 3.592, 8.101], [-1.818, 7.186, 8.101], [-12.599, 3.592, 8.101], [1.775, 3.592, 8.101], [1.775, 7.186, 8.101], [-8.983, 5.389, 9.085], [-8.983, 8.983, 9.085], [-5.389, 5.389, 9.085], [-5.389, 8.983, 9.085], [-1.796, 5.389, 9.085], [-5.389, 1.796, 9.085], [-12.576, 5.389, 9.085], [1.798, 5.389, 9.085], [-1.796, 1.796, 9.085], [-10.78, 5.39, 10.118], [-10.78, 8.984, 10.118], [-7.187, 5.39, 10.118], [-7.187, 8.984, 10.118], [-3.594, 5.39, 10.118], [-7.187, 1.797, 10.118], [0.0, 1.797, 10.118], [0.0, 5.39, 10.118], [-3.594, 1.797, 10.118], [-8.983, 3.596, 10.741], [-8.984, 7.188, 10.734], [-5.391, 3.593, 10.746], [-5.391, 7.189, 10.745], [-1.796, 3.595, 10.736], [-1.797, 7.187, 10.737], [-12.578, 3.593, 10.742], [1.796, 3.594, 10.745], [1.796, 7.19, 10.743], [-10.78, 3.596, 11.736], [-10.778, 7.188, 11.735], [-7.187, 3.594, 11.738], [-7.189, 7.187, 11.737], [-3.59, 3.597, 11.735], [-3.593, 7.188, 11.736], [-10.781, 10.782, 11.737], [-0.0, 3.594, 11.738], [-0.002, 7.189, 11.737], [-10.796, 5.392, 12.71], [-10.797, 8.985, 12.709], [-7.178, 5.39, 12.712], [-7.185, 8.986, 12.712], [-3.614, 5.391, 12.708], [-3.601, 8.984, 12.712], [0.003, 1.797, 12.712], [0.009, 5.392, 12.712], [-3.6, 1.8, 12.712], [-8.992, 3.599, 13.445], [-8.984, 7.186, 13.418], [-5.397, 3.591, 13.471], [-5.399, 7.189, 13.468], [-1.802, 3.597, 13.427], [-1.794, 7.183, 13.431], [-12.578, 3.59, 13.452], [1.789, 3.593, 13.47], [1.789, 7.193, 13.458], [-8.992, 5.399, 14.378], [-8.979, 8.971, 14.375], [-5.394, 5.391, 14.394], [-5.397, 8.995, 14.385], [-1.792, 5.388, 14.377], [-5.393, 1.783, 14.384], [-12.585, 5.383, 14.389], [1.797, 5.396, 14.388], [-1.809, 1.81, 14.381], [-10.775, 5.421, 15.326], [-10.764, 8.976, 15.316], [-7.21, 5.393, 15.328], [-7.197, 8.968, 15.334], [-3.573, 5.412, 15.316], [-3.596, 8.971, 15.323], [-0.019, 1.795, 15.326], [-0.012, 5.375, 15.332], [-3.598, 1.804, 15.333], [-12.567, 9.404, 17.953], [-8.974, 11.854, 17.931], [-16.187, 11.351, 17.878], [-12.615, 14.02, 17.847], [-19.783, 13.537, 17.89], [-16.153, 15.998, 17.957], [-23.401, 10.887, 17.847], [-13.718, 11.69, 19.548], [-10.129, 14.176, 19.503], [-17.299, 13.628, 19.548], [-17.262, 9.056, 19.603], [-20.874, 15.776, 19.589], [-20.914, 11.142, 19.496], [-10.08, 9.532, 19.6], [-11.067, 12.069, 22.246], [-11.067, 7.449, 22.246], [-14.66, 14.122, 22.246], [-14.66, 9.502, 22.246], [-18.254, 16.176, 22.246], [-18.254, 11.556, 22.246], [-21.847, 13.609, 22.246], [-12.265, 9.673, 23.858], [-8.671, 12.24, 23.858], [-15.858, 11.727, 23.858], [-12.265, 14.294, 23.858], [-19.452, 13.78, 23.858], [-15.858, 16.347, 23.858], [-23.045, 11.213, 23.858], [-13.462, 11.898, 26.257], [-9.869, 14.465, 26.257], [-17.056, 13.951, 26.257], [-17.056, 9.331, 26.257], [-20.649, 16.005, 26.257], [-20.649, 11.384, 26.257], [-9.869, 9.844, 26.257], [-11.067, 12.069, 27.87], [-11.067, 7.449, 27.87], [-14.66, 14.122, 27.87], [-14.66, 9.502, 27.87], [-18.254, 16.176, 27.87], [-18.254, 11.556, 27.87], [-21.847, 13.609, 27.87]]}, "run_times": ["search of a film's placings with PET-MAD (150 atoms): 92 s on 16 vCPUs (AMD EPYC).", "r²SCAN+rVV10 relaxation of a slab, 5 runs (42 to 150 atoms): 33 to 527 s each on 16 vCPUs (AMD EPYC).", "r²SCAN+rVV10 levels of a slab (150 atoms): 113 s on 16 vCPUs (AMD EPYC)."]}